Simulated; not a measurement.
{"material": "amorphous Ti₅₄Bi₃₀Ga₁₆ oxide", "family": "optical oxide films and glasses", "design": {"base": "Ti", "second": "Ga", "second_percent": 16, "third": "Bi", "third_percent": 30, "fourth": null, "fourth_percent": 0}, "nominal_atomic_percent": {"Bi": 10.83, "Ga": 5.78, "O": 63.9, "Ti": 19.49}, "method": "One cell of this glass, which learned potentials quenched from the melt and DFT then relaxed. One cell's values scatter about the glass's. Springs kept the hot anions from pairing. So fast a quench leaves more disorder than a real glass has, and the composition may really crystallise or unmix. VASP then calculated the cells in r²SCAN+rVV10 at one k-point, without spin. A cell counts as relaxed if no force is over 0.15 eV/Å. A learned potential proposes how the ions follow a strain or a field, and directions in which it slides are pinned. That can leave one cell's modulus a fifth too high. The moduli are Voigt's averages, an upper bound. Neighbours are counted within 1.32 times the cation's usual distance to its three nearest anions, and their means are over the cations. The mean bond length averages each kind of bond's median. The formation energy is from the elements' crystals and molecules, whose runs had their own cutoff and k-meshes, with no correction. The electrons' responses are plain r²SCAN's. ε∞ and the Born charges are from our DFT code, by perturbation theory on a 3×3×3 mesh, and the ions' part of κ from its r²SCAN+rVV10 forces at one k-point. For the charges and the ions' part, our DFT code first relaxed each cell's atoms and volume again, in r²SCAN+rVV10. ε∞, the other values and any relaxed structure shown are of the cells as VASP had relaxed them. The spectrum is VASP's, of independent electrons on a 2×2×2 mesh, with the empty bands raised by HSE06's shift. Tauc's line is fitted where α is 30,000 to 200,000 per cm, and no gap is given where it ends well below the cells' lowest transitions. The index is at 633 nm, from our DFT code's ε∞, with that spectrum's dispersion.", "check_against_measurements": {"summary": "Against measurements on dense films and bulk glasses of oxides and oxynitrides, this method's mean error, and its root-mean-square error in a change, were: density 1% low and 5% (45 cases); Young's modulus 18% low and 21% (29 cases); index 1% high and 3% (34 cases); dielectric constant κ 3% low and 37% (76 cases); Tauc gap 13% low and 23% (31 cases, and 1 with no value). Over amorphous materials of all sorts, they were 1% high and 2% for 50 bond lengths, and 1% high and 13% for 53 coordination numbers. No formation energy or thermal conductivity was compared. Those cases had ε∞, the Born charges and the forces from VASP, so the index and κ with our DFT code's haven't been compared with measurements.", "properties": {"density": {"bar": "met", "least_change_taken_as_resolved": "12%"}, "Young's modulus": {"bar": "missed, with an error in a change of 21% (23% among films), against a bar of 11% and 64% for predicting no change", "least_change_taken_as_resolved": "26%"}, "refractive index": {"bar": "missed, with an error in a change of 4.1% among films, against a bar of 3.5% and 19% for predicting no change", "least_change_taken_as_resolved": "7%"}, "dielectric constant κ": {"bar": "missed, with an error in a change of 37% (45% among films), against a bar of 15% and 90% for predicting no change", "least_change_taken_as_resolved": "57%"}, "Tauc gap": {"bar": "missed, with an error in a change of 23%, against a bar of 9% and 39% for predicting no change", "least_change_taken_as_resolved": "26%"}, "mean bond length": {"bar": "missed, with an error in a change of 2.7% among films, against a bar of 2% and 22% for predicting no change", "least_change_taken_as_resolved": "4%"}, "mean coordination number": {"bar": "missed, with an error in a change of 13% (15% among films), against a bar of 10% and 69% for predicting no change", "least_change_taken_as_resolved": "17%"}}}, "atoms_in_the_cell": {"Bi": 11, "Ga": 5, "O": 62, "Ti": 19}, "density_g_per_cm3": 5.885, "youngs_modulus_gpa": 82.714, "mean_coordination": 5.343, "mean_bond_length_angstrom": 2.049, "formation_energy_ev_per_atom": -2.587, "static_dielectric_constant": 24.825, "refractive_index": 2.34, "tauc_gap_ev": 3.78, "bulk_modulus_gpa": 70.558, "shear_modulus_gpa": 31.701, "electronic_dielectric_constant": 5.164, "hse06_gap_between_levels_at_gamma_ev": 3.743, "failures": [], "structure_from_the_learned_potential": {"cubic_cell_side_angstrom": 10.874, "positions_angstrom": {"Bi": [[5.477, 6.461, 9.89], [1.418, 0.134, 6.719], [7.619, 1.388, 3.341], [2.1, 3.939, 1.448], [10.808, 9.756, 10.687], [2.918, 4.623, 6.162], [4.878, 10.746, 7.138], [2.515, 7.625, 7.936], [4.294, 2.201, 4.007], [7.189, 3.128, 7.65], [2.515, 10.064, 3.015]], "Ga": [[9.993, 1.926, 1.387], [9.385, 1.226, 8.968], [8.11, 8.948, 9.093], [5.539, 4.87, 2.093], [4.163, 2.889, 8.644]], "O": [[8.724, 5.06, 4.746], [9.434, 2.586, 3.597], [1.351, 8.721, 6.303], [9.718, 5.226, 10.171], [8.083, 2.377, 9.644], [9.281, 7.054, 6.677], [8.547, 10.462, 4.312], [7.495, 9.296, 7.319], [6.443, 4.753, 0.492], [2.585, 1.955, 8.352], [4.322, 8.793, 4.199], [8.34, 1.216, 7.252], [0.471, 10.101, 2.139], [0.626, 5.259, 7.727], [6.359, 1.785, 1.289], [1.74, 0.007, 10.063], [0.989, 3.709, 10.275], [2.403, 5.552, 3.692], [10.498, 8.233, 3.921], [6.937, 4.16, 3.139], [2.341, 2.826, 4.167], [9.57, 10.262, 8.944], [9.907, 9.765, 6.287], [3.291, 6.114, 0.586], [6.405, 9.85, 2.543], [10.822, 4.837, 2.979], [8.691, 3.255, 1.27], [4.297, 3.475, 2.125], [2.86, 2.317, 0.177], [3.981, 4.598, 8.038], [10.491, 1.201, 10.642], [7.13, 2.938, 5.485], [3.093, 9.178, 1.024], [4.488, 0.143, 10.35], [9.179, 4.222, 7.544], [5.129, 6.284, 3.171], [6.944, 7.958, 5.105], [5.21, 1.924, 7.406], [0.749, 2.277, 2.155], [4.77, 4.192, 5.039], [2.242, 7.764, 2.913], [0.45, 6.315, 5.286], [2.888, 9.748, 8.064], [0.15, 3.538, 5.563], [6.256, 7.536, 0.649], [10.841, 2.297, 8.43], [3.324, 0.364, 5.747], [7.22, 9.896, 10.404], [3.879, 0.797, 2.236], [1.641, 8.16, 10.029], [6.715, 5.601, 6.515], [8.995, 0.466, 1.97], [8.665, 5.94, 1.853], [0.633, 0.698, 4.665], [4.246, 8.188, 9.369], [3.582, 6.68, 5.872], [5.31, 2.764, 10.093], [0.473, 6.812, 1.309], [7.07, 7.305, 8.627], [9.29, 7.9, 10.128], [8.895, 8.675, 1.734], [6.27, 10.736, 5.378]], "Ti": [[4.534, 1.568, 0.647], [10.585, 8.114, 5.745], [0.785, 6.408, 3.438], [10.114, 4.961, 6.109], [8.289, 10.548, 6.233], [1.412, 1.919, 9.768], [3.705, 6.941, 4.017], [7.138, 9.017, 1.054], [10.623, 4.247, 8.888], [6.64, 4.548, 4.968], [0.491, 2.378, 4.102], [6.073, 9.272, 4.241], [9.65, 6.572, 0.453], [7.094, 3.043, 0.196], [9.744, 9.737, 2.918], [2.219, 7.456, 0.851], [8.951, 4.501, 2.923], [7.466, 7.24, 6.775], [3.266, 9.726, 10.076]]}}, "structure_relaxed_by_dft": {"cubic_cell_side_angstrom": 10.867, "positions_angstrom": {"Bi": [[5.448, 6.42, 9.887], [1.445, 0.134, 6.726], [7.606, 1.393, 3.331], [2.114, 3.936, 1.426], [10.795, 9.76, 10.683], [2.847, 4.616, 6.136], [4.896, 10.735, 7.147], [2.536, 7.592, 7.917], [4.293, 2.179, 4.055], [7.168, 3.133, 7.631], [2.513, 10.073, 3.031]], "Ga": [[10.002, 1.931, 1.396], [9.377, 1.231, 8.954], [8.087, 8.937, 9.09], [5.528, 4.87, 2.084], [4.141, 2.904, 8.638]], "O": [[8.705, 5.057, 4.748], [9.434, 2.595, 3.579], [1.348, 8.717, 6.317], [9.726, 5.201, 10.172], [8.072, 2.38, 9.641], [9.268, 7.04, 6.677], [8.565, 10.482, 4.32], [7.469, 9.29, 7.307], [6.438, 4.759, 0.479], [2.571, 1.95, 8.311], [4.308, 8.8, 4.208], [8.325, 1.222, 7.243], [0.478, 10.112, 2.133], [0.63, 5.275, 7.709], [6.368, 1.772, 1.285], [1.734, 10.858, 9.991], [1.026, 3.719, 10.226], [2.407, 5.548, 3.716], [10.516, 8.243, 3.926], [6.932, 4.156, 3.132], [2.336, 2.837, 4.224], [9.547, 10.251, 8.929], [9.892, 9.748, 6.293], [3.341, 6.131, 0.576], [6.43, 9.832, 2.55], [10.805, 4.861, 2.981], [8.695, 3.264, 1.264], [4.292, 3.45, 2.121], [2.852, 2.292, 0.163], [3.929, 4.621, 8.04], [10.503, 1.224, 10.629], [7.09, 2.931, 5.454], [3.087, 9.193, 1.027], [4.484, 0.148, 10.345], [9.175, 4.228, 7.54], [5.125, 6.279, 3.185], [6.937, 7.922, 5.095], [5.201, 1.947, 7.393], [0.771, 2.3, 2.17], [4.746, 4.196, 5.042], [2.247, 7.766, 2.922], [0.446, 6.316, 5.286], [2.927, 9.745, 8.03], [0.139, 3.536, 5.567], [6.25, 7.505, 0.668], [10.839, 2.296, 8.402], [3.35, 0.382, 5.716], [7.215, 9.889, 10.423], [3.889, 0.797, 2.251], [1.658, 8.15, 10.03], [6.709, 5.566, 6.539], [8.998, 0.459, 1.955], [8.651, 5.941, 1.842], [0.63, 0.692, 4.658], [4.255, 8.188, 9.36], [3.545, 6.691, 5.879], [5.295, 2.766, 10.097], [0.5, 6.805, 1.312], [7.062, 7.292, 8.625], [9.257, 7.879, 10.151], [8.906, 8.667, 1.767], [6.279, 10.709, 5.363]], "Ti": [[4.539, 1.565, 0.656], [10.576, 8.11, 5.756], [0.787, 6.425, 3.444], [10.085, 4.967, 6.097], [8.276, 10.543, 6.227], [1.414, 1.911, 9.746], [3.697, 6.941, 4.024], [7.15, 8.976, 1.063], [10.632, 4.245, 8.865], [6.608, 4.558, 4.962], [0.494, 2.381, 4.12], [6.064, 9.241, 4.236], [9.661, 6.549, 0.457], [7.093, 3.039, 0.196], [9.748, 9.75, 2.931], [2.24, 7.465, 0.847], [8.937, 4.499, 2.919], [7.452, 7.221, 6.776], [3.274, 9.719, 10.054]]}}, "run_times": ["r²SCAN response to a field in our DFT code, 8 runs (97 atoms): 28 to 34 s each on one H100.", "r²SCAN+rVV10 relaxation in our DFT code, 4 runs (97 atoms): 46 to 66 s each on 8 vCPUs (AMD EPYC).", "r²SCAN+rVV10 force constants in our DFT code, along moves proposed by the learned potential PET-MAD-S 1.6, 4 runs (97 atoms): 155 to 1,450 s each on 8 vCPUs (AMD EPYC, Intel Xeon)."]}